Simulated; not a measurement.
{"formula": "CuSiO3·H2O", "space_group": "R-3", "property": "the elastic constants, and the bulk, shear and Young's moduli", "method": {"name": "small strains, starting from the crystal as relaxed in MS2", "program": "VASP 6.6.1", "run_in": "MS2", "as_run": ["VASP strained the relaxed crystal, in MS2."], "in_general": "The cell is strained slightly along each independent direction, its atoms are relaxed, and the elastic constants are read from the stresses, in the ground state's own method and magnetic order. The moduli are Hill's means for a dense polycrystal at 0 K. They say how a perfect crystal gives at first, and nothing of when it yields or breaks. Our DFT code, VASP or ABINIT gives the forces and stresses, and our own scripts fit the constants to them. Outside our DFT code they also relax the atoms, and they correct VASP's stress for its cutoff."}, "notes": ["VASP strained the relaxed crystal, in MS2."], "values": {"bulk_modulus_in_GPa": 97, "shear_modulus_in_GPa": 43, "Young's_modulus_in_GPa": 112}, "structure": {"cell": {"a": 14.61, "c": 7.769}, "sites": [["Cu", "18f", 0.0042, 0.4059, 0.4367], ["H", "18f", 0.0281, 0.1525, 0.9493], ["H", "18f", 0.0621, 0.8868, 0.1923], ["Si", "18f", 0.0424, 0.8248, 0.5411], ["O", "18f", 0.0209, 0.7203, 0.4346], ["O", "18f", 0.0435, 0.861, 0.0747], ["O", "18f", 0.0656, 0.5582, 0.3825], ["O", "18f", 0.0708, 0.1805, 0.4172]], "relaxed_in": "MS2", "starting_structure": "a measured one from the Crystallography Open Database"}, "notes_on_the_results": {"notes": ["Elastic constants in GPa (atoms relaxed under strains of about 1%, x along a and y in the plane of a and b, averaged over magnetic domains): C₁₁ = 156, C₁₂ = 72.3, C₁₃ = 62.2, C₃₃ = 169, C₄₄ = 42.5, C₁₄ = 10.4, C₁₅ = 5.5.", "A polycrystal, by Hill's mean: bulk modulus 97.3 GPa, shear modulus 42.8 GPa, Young's modulus 112 GPa, Poisson's ratio 0.31."]}, "run_times": {"this_calculation": ["The learned potential PET-OMat, finite-difference Hessian to precondition DFT's relaxation, 13 runs (48 atoms): 32 to 53 s each on 4 vCPUs (AMD EPYC), summing to 8.6 min.", "VASP, MS2 relaxation in a fixed cell for the elastic constants, 13 runs (48 atoms, 48 k-points, spin-polarised): from 61 min (5 steps) to 4.7 h (8 steps) on 32 vCPUs (AMD EPYC), summing to 33 h.", "Together these used 1068 vCPU-hours."]}}